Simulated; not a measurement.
{"formula": "Ba3WO6", "space_group": "P1", "property": "refractive index and optical absorption", "method": {"name": "r²SCAN by independent particles, moved to HSE06's gap, without excitons, local fields, phonons or spin–orbit coupling", "program": "dft", "known_error": "In our tests on 54 crystals with direct gaps over 1.2 eV, it missed the refractive index measured below the gap by 3% on average, while Abbe numbers were about a quarter too high, and absorption near the edge was often only half the measured."}, "notes": ["If p, d or f levels of W form a band edge, spin–orbit coupling mixes them, which can brighten a weak or forbidden transition, though not one that parity forbids, and can shrink the spread between polarisations.", "The onsets share the error of HSE06's gap. In our tests on 35 oxides of early transition metals to which it gave over 4 eV, HSE06's gap was always wider than the measured one, mostly an edge of absorption, by 1.0 eV on average.", "Coordinates of k are in the reciprocal axes of the conventional cell.", "The remaining notes are on the crystal's structure and ground state.", "In a wide-gap oxide of Ti, V, Nb, Ta, Mo or W, the gap in r²SCAN is typically 0 to 15% below the measured edge of absorption, by our tests."], "caution": "The crystal's structure or ground state is in some doubt; see the notes after the results.", "structure": {"cell": {"a": 10.686, "b": 10.559, "c": 10.661, "alpha": 79.94, "beta": 69.73, "gamma": 59.86}, "sites": [["Ba", "1a", 0, 0, 0], ["Ba", "1a", 0.0296, 0.0684, 0.6357], ["Ba", "1a", 0.1029, 0.3801, 0.3822], ["Ba", "1a", 0.0813, 0.7539, 0.5051], ["Ba", "1a", 0.2264, 0.661, 0.128], ["Ba", "1a", 0.2945, 0.2994, -0.0055], ["Ba", "1a", 0.3084, 0.0483, 0.81], ["Ba", "1a", 0.3664, 0.3555, 0.596], ["Ba", "1a", 0.3958, 0.0194, 0.4504], ["Ba", "1a", 0.4894, 0.6767, 0.337], ["Ba", "1a", 0.569, 0.7329, 0.9551], ["Ba", "1a", 0.6076, 0.0177, 0.1069], ["Ba", "1a", 0.6655, 0.3452, 0.8948], ["Ba", "1a", 0.7067, 0.3701, 0.5442], ["Ba", "1a", 0.7159, 0.71, 0.5921], ["Ba", "1a", 0.7731, 0.0389, 0.3665], ["Ba", "1a", 0.871, 0.3724, 0.1366], ["Ba", "1a", 0.9872, 0.6691, 0.8829], ["W", "1a", 0.0089, 0.3805, 0.7384], ["W", "1a", 0.177, 0.0303, 0.2446], ["W", "1a", 0.3447, 0.692, 0.7531], ["W", "1a", 0.5187, 0.3618, 0.2389], ["W", "1a", 0.6753, 0.0374, 0.7421], ["W", "1a", 0.8516, 0.6849, 0.2399], ["O", "1a", 0.033, 0.5156, 0.1476], ["O", "1a", 0.0581, 0.5204, 0.6236], ["O", "1a", 0.065, 0.9298, 0.2498], ["O", "1a", 0.1389, 0.1226, 0.0801], ["O", "1a", 0.1363, 0.8147, 0.7505], ["O", "1a", 0.1478, 0.359, 0.8271], ["O", "1a", 0.1919, 0.2226, 0.6127], ["O", "1a", 0.2158, 0.9288, 0.4145], ["O", "1a", 0.2963, 0.1258, 0.2348], ["O", "1a", 0.2848, 0.565, 0.8766], ["O", "1a", 0.2985, 0.8046, 0.9088], ["O", "1a", 0.3332, 0.518, 0.34], ["O", "1a", 0.3624, 0.8604, 0.1622], ["O", "1a", 0.3938, 0.5908, 0.5966], ["O", "1a", 0.4011, 0.8369, 0.6435], ["O", "1a", 0.4351, 0.3504, 0.1133], ["O", "1a", 0.4799, 0.2185, 0.3518], ["O", "1a", 0.5251, 0.0176, 0.9004], ["O", "1a", 0.5544, 0.5818, 0.7536], ["O", "1a", 0.5665, 0.5065, 0.1211], ["O", "1a", 0.5676, 0.0328, 0.6286], ["O", "1a", 0.6294, 0.3649, 0.3471], ["O", "1a", 0.553, 0.2485, 0.7533], ["O", "1a", 0.6745, 0.8529, 0.3381], ["O", "1a", 0.7185, 0.2029, 0.1367], ["O", "1a", 0.7408, 0.693, 0.1264], ["O", "1a", 0.7979, 0.8282, 0.7284], ["O", "1a", 0.7842, 0.5577, 0.3631], ["O", "1a", 0.7775, 0.0487, 0.8555], ["O", "1a", 0.8417, 0.5115, 0.8651], ["O", "1a", 0.8212, 1.0582, 0.5821], ["O", "1a", 0.8975, 0.3856, 0.6283], ["O", "1a", 0.9126, 0.8127, 0.1137], ["O", "1a", 0.9561, 0.6863, 0.3565], ["O", "1a", 1.001, 0.194, 0.3489], ["O", "1a", 0.9832, 0.2189, 0.8408]], "relaxed_in": "r²SCAN", "starting_structure": "a guess, made by putting other elements into another crystal's structure, and relaxing or resizing it with learned potentials"}, "values": {"refractive_index_at_long_wavelengths": 2.06, "electronic_permittivity": 4.22, "refractive_index_at_589_nm": 2.11, "birefringence_at_long_wavelengths": 0.007, "birefringence_at_589_nm": 0.008, "abbe_number": 29, "onset_of_direct_absorption_at_1_per_μm_eV": 4.53, "onset_above_band_gap_eV": 0.16, "onset_of_direct_absorption_at_10_per_μm_eV": 5.07, "direct_absorption_at_589_nm_per_μm": 0, "efficiency_of_an_ideal_solar_cell_0.5_μm_thick_by_direct_absorption_percent": 0.0}, "ground_state": {"method": "r²SCAN", "program": "dft", "energy_above_hull_meV_per_atom": 0, "magnetic_order": "none"}, "notes_on_the_results": {"notes": ["Every transition is moved up by 1.00 eV, which makes the least direct gap 4.37 eV, as in HSE06. That is also its band gap, to within 0.02 eV.", "The transition across r²SCAN's least direct gap, at the zone-boundary point k = (0, 0.5, 0), is weak: its Kane energy 2|p|²/m is 0.01 eV, as a mean over polarisations. That is summed over the 2 transitions within about 0.03 eV of the lowest. The first transition at that point whose mean Kane energy is 1 eV or more lies 1.23 eV higher.", "Some polarisation reaches 1 per μm at 4.49 eV, and at 4.67 eV all of them do, a spread of 0.18 eV. The first polarisation lies at 55° from a and the last at 55° from a, 82° apart. In between, the strongest absorption falls back to 1.3 per μm, at 4.66 eV.", "Up to 11 eV, the mean ε₂, smoothed by 0.1 eV, has a peak of 7.3 at 6.0 eV.", "The remaining notes are on the crystal's structure and ground state.", "The crystal's relaxation moved far from the starting structure."]}, "run_times": {"this_property": ["HSE06 single point with band energies (60 atoms, 8 k-points, bands at 5 k-points): 2.0 min on 32 vCPUs (AMD EPYC).", "r²SCAN single point with independent-particle optics (60 atoms, 3×3×3 k-mesh, 558 bands, k·p interpolation between the k-points): 4.1 min on 16 vCPUs (AMD EPYC).", "r²SCAN single point with independent-particle optics (60 atoms, 3×3×3 k-mesh, 1 k-point for the optics, 219 empty bands): 2.5 min on 16 vCPUs (AMD EPYC).", "Together these used 2.8 vCPU-hours."]}}